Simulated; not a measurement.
{"formula": "TiMn2Rh3", "space_group": "P4/mmm", "property": "Bader charges", "method": {"name": "r²SCAN, with Bader's analysis of the density", "program": "our DFT code", "known_error": "In our tests on over 100 crystals, our DFT code's and VASP's mean charges of an element differed by 0.01 e in the median, and by about 0.3 e at most, in perchlorates, where our DFT code's match a calculation with all the electrons."}, "notes": ["Sites are numbered by element in the order of the structure's list, and are given only where an element's atoms differ by 0.05 e or more.", "A Bader charge is not an oxidation state: in a salt it's usually smaller, and in an alloy it also counts how the atoms share the space.", "Our own script averages the atoms' charges, and gives any maximum of the density on a bond between two like atoms of a non-metal or metalloid to those atoms.", "Electrons between the atoms, as in an electride, count as an atom's unless the density has a maximum there.", "The remaining notes are on the crystal's structure and ground state.", "r²SCAN can give a metal moments that are too large, or that the real one lacks, and can choose the wrong order.", "r²SCAN's large moments on Mn made several metals' volumes over 5% too large in our tests."], "structure": {"cell": {"a": 3.086, "c": 9.024}, "sites": [["Ti", "1a", 0, 0, 0], ["Mn", "2g", 0, 0, 0.3381], ["Rh", "1d", 0.5, 0.5, 0.5], ["Rh", "2h", 0.5, 0.5, 0.1603]], "relaxed_in": "r²SCAN", "starting_structure": "a calculated one from the Alexandria database"}, "values": {"mean_charges_e": {"Ti": 1.53, "Mn": 0.78, "Rh": -1.03}, "charges_of_unlike_sites_e": {"Rh1": -0.89, "Rh2": -1.1}, "mean_basin_volumes_Å3": {"Ti": 8.9, "Mn": 10.9, "Rh": 18.4}}, "ground_state": {"method": "r²SCAN", "program": "our DFT code", "energy_above_hull_meV_per_atom": 26, "magnetic_order": "antiferromagnetic"}, "notes_on_the_results": {"notes": ["The remaining notes are on the crystal's structure and ground state.", "The crystal lies 26 meV per atom above another structure of this formula, one built by analogy with a form of TiRh₃In₂, in space group Cmmm."]}, "run_times": {"this_property": ["Our DFT code, r²SCAN single point with Bader charges (12 atoms, 512 k-points, spin-polarised): 33 s on 16 vCPUs (AMD EPYC)."]}}